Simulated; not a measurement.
{"formula": "Li4CrSiO6", "space_group": "C2", "property": "magnetic ground state among collinear orders", "method": {"name": "r²SCAN+U (U = 1 eV on Cr)", "program": "dft", "known_error": "On oxides and halides with a U in our tests, it told rightly whether a magnet has a net moment or is an antiferromagnet in 158 of 184, missed measured ordered moments by 0.3 μB on average, and gave an order to 10 of 11 that really have none. Its competing phases and elements may have used any of our builds. Put on one zero, their energies agreed within 0.13 meV per atom in nine of ten, but about one magnetic run in fifty ended in another state."}, "notes": ["The moments are spins alone, and a site's is that within a sphere whose radius is about 0.4 of its atom's shortest bond.", "A label such as O2 counts that element's sites, in the structure's order."], "caution": "Some of these results are doubtful; see the notes after them.", "structure": {"cell": {"a": 4.895, "b": 8.338, "c": 4.989, "beta": 110.11}, "sites": [["Li", "2a", 0, 0, 0], ["Li", "2a", 0, 0.3171, 0], ["Li", "2a", 0, 0.6524, 0], ["Li", "2b", 0, 0.1507, 0.5], ["Cr", "2b", 0, 0.4817, 0.5], ["Si", "2b", 0, 0.8229, 0.5], ["O", "4c", 0.2092, 0.6647, 0.7189], ["O", "4c", 0.2319, 0.8356, 0.2839], ["O", "4c", 0.2393, 0.9693, 0.7208]], "relaxed_in": "r²SCAN+U (U = 1 eV on Cr)", "starting_structure": "a calculated one from the Open Quantum Materials Database"}, "values": {"magnetic_order": "ferromagnetic", "kind_of_order_is_decided_in_this_method": false, "net_moment_μB_per_formula_unit": 2.0, "magnetisation_T": 0.24, "site_moments_μB": {"Cr": 1.68, "O2": -0.05}, "list_of_orders": [{"order": "parallel spins", "energy_meV_per_magnetic_atom": 0}, {"order": "spins opposed in none of the Cr–Cr pairs at 4.83 Å, none at 4.90 Å and all at 4.99 Å", "energy_meV_per_magnetic_atom": 0.3}, {"order": "spins opposed in half of the Cr–Cr pairs at 4.83 Å, all at 4.90 Å and all at 4.99 Å", "energy_meV_per_magnetic_atom": 1.5}, {"order": "spins opposed in half of the Cr–Cr pairs at 4.83 Å, all at 4.90 Å and none at 4.99 Å", "energy_meV_per_magnetic_atom": 2.0}, {"order": "spins opposed in all of the Cr–Cr pairs at 4.83 Å, none at 4.90 Å and none at 4.99 Å", "energy_meV_per_magnetic_atom": 6.6}]}, "ground_state": {"method": "r²SCAN+U", "program": "dft", "energy_above_hull_meV_per_atom": 53}, "notes_on_the_results": {"notes": ["By their coarse meshes of k-points, the list's energies can be several meV off.", "The magnetic order is undecided, since the lowest states are too close to rank with confidence. One of them has opposed spins and no net moment, and the values are for another.", "This is the lowest state found from eight collinear starts. The list's distances and energies, per Cr, are from rougher runs with fewer k-points, on the structure relaxed from parallel spins. With the full k-points, and relaxed only where that promised a gain, the best other state lies 0.3 meV per Cr higher. The gap depends on the order: in r²SCAN+U and on the same k-points, another state, with opposed spins and no net moment, has a gap that is 0.23 eV wider. In the rougher runs, an opposed order at +2.0 meV per Cr has a gap in r²SCAN+U that is 0.29 eV wider than parallel spins'. The list leaves out further states, from +3.4 up.", "The electrons with a U may settle in several states, and this is the lowest that a search found in this cell.", "In our tests on oxides of tetravalent or pentavalent Cr, so narrow a gap in r²SCAN with a U was typically a quarter of HSE06's. So it may be several times too narrow, though the only one that we could set against measurement was too wide."]}}